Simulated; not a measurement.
{"formula": "Ba2GeS4", "space_group": "Pnma", "property": "Seebeck coefficient against doping and temperature", "of": {"carriers": "electrons"}, "method": {"name": "Boltzmann equation at a constant relaxation time, on r²SCAN's bands with spin–orbit coupling and without rVV10", "program": "The DFT code and BoltzTraP2 26.3.1", "known_error": "In our only tests with gaps over 1 eV in r²SCAN, on three oxides and TiCoSb, whose gaps reach 2.2 eV, it fell short of all 14 measured coefficients, typically by a third. Our checks add no k-points between the lines that a note describes, so a value can occasionally be off by several times what they show, above all where many bands cross near an edge, as in a supercell."}, "notes": ["Each mass is that of one parabolic band with as many electrons and the same conductivity or Seebeck coefficient.", "The values without an axis are for grains of all orientations side by side.", "While one sign of carrier conducts, the coefficient depends on how the relaxation time changes with energy, and not on its length. The second set of values has scattering in proportion to the density of states, which in doped crystals missed measurements by more, nearly always falling short, and sometimes had the wrong sign.", "The highest power factor is sought among the dopings of 10¹⁷ to 10²¹ per cm³ that give the coefficient the carriers' own sign, and leave the Fermi level within 0.5 eV of the gap.", "Doping only moves the Fermi level in the static crystal's bands, which is crude at 10²¹ per cm³. Phonon drag and polarons are left out, and whether the crystal can be so doped or so heated isn't calculated.", "The remaining notes are on the crystal's structure and ground state.", "A real form can lie above another if it is made at high pressure or temperature. DFT can also misrank two forms, as r²SCAN puts rutile above anatase, and hcp Co above bcc.", "The gap in r²SCAN+rVV10 is typically 20 to 30% too narrow, by our tests."], "values": {"net_doping_per_cm3": [1e+18, 1e+19, 1e+20, 1e+21], "seebeck_coefficient_microvolt_per_K": {"300 K": [-492, -298, -131, -31], "600 K": [-594, -397, -209, -69], "900 K": [-651, -453, -260, -98]}, "seebeck_coefficient_with_scattering_by_density_of_states_microvolt_per_K": {"300 K": [-427, -234, -76, 8], "600 K": [-527, -330, -148, -14], "900 K": [-584, -387, -196, -38]}, "seebeck_coefficient_by_axis_microvolt_per_K": {"a": {"300 K": [-539, -348, -188, -21], "600 K": [-646, -448, -252, -62], "900 K": [-686, -487, -289, -107]}, "b": {"300 K": [-496, -301, -134, -38], "600 K": [-599, -402, -214, -76], "900 K": [-657, -459, -266, -102]}, "c": {"300 K": [-477, -282, -110, -5], "600 K": [-563, -366, -176, -36], "900 K": [-614, -416, -222, -66]}}, "conductivity_over_relaxation_time_1e18_per_ohm_m_s": {"300 K": [0.044, 0.44, 4.0, 26], "600 K": [0.037, 0.37, 3.5, 24], "900 K": [0.031, 0.31, 3.0, 22]}, "conductivity_over_relaxation_time_by_axis_1e18_per_ohm_m_s": {"a": {"300 K": [0.0068, 0.069, 0.82, 10], "600 K": [0.009, 0.091, 0.97, 9.2], "900 K": [0.0094, 0.094, 0.95, 8.3]}, "b": {"300 K": [0.086, 0.85, 8.0, 56], "600 K": [0.075, 0.74, 7.1, 54], "900 K": [0.065, 0.65, 6.3, 50]}, "c": {"300 K": [0.039, 0.39, 3.2, 11], "600 K": [0.028, 0.27, 2.4, 10], "900 K": [0.02, 0.2, 1.8, 9.4]}}, "fermi_level_above_the_conduction_band_bottom_eV": {"300 K": [-0.08, -0.02, 0.07, 0.28], "600 K": [-0.23, -0.11, 0.03, 0.26], "900 K": [-0.4, -0.22, -0.03, 0.23]}, "conductivity_mass_in_electron_masses": {"300 K": [0.64, 0.65, 0.71, 1.1], "600 K": [0.76, 0.76, 0.81, 1.2], "900 K": [0.9, 0.9, 0.94, 1.3]}, "seebeck_mass_in_electron_masses": {"300 K": [0.99, 1.0, 1.1, 1.0], "600 K": [1.1, 1.1, 1.1, 1.2], "900 K": [1.1, 1.1, 1.1, 1.2]}, "highest_power_factor_over_relaxation_time_1e10_W_per_m_K2_s": {"300 K": 6.9, "600 K": 17, "900 K": 26}, "doping_at_that_power_factor_per_cm3": {"300 K": 1e+20, "600 K": 2e+20, "900 K": 4e+20}, "seebeck_coefficient_at_that_power_factor_microvolt_per_K": {"300 K": -123, "600 K": -153, "900 K": -160}, "gap_of_these_bands_eV": 2.75}, "structure": {"cell": {"a": 8.963, "b": 6.831, "c": 12.279}, "sites": [["Ba", "4c", 0.0186, 0.25, 0.1704], ["Ba", "4c", 0.3738, 0.25, 0.9179], ["Ge", "4c", 0.2725, 0.25, 0.5754], ["S", "4c", 0.0161, 0.25, 0.9048], ["S", "4c", 0.1877, 0.25, 0.4062], ["S", "8d", 0.1743, 0.5131, 0.6471]], "relaxed_in": "r²SCAN+rVV10", "starting_structure": "a measured one from the Crystallography Open Database"}, "ground_state": {"method": "r²SCAN+rVV10", "program": "dft", "energy_above_hull_meV_per_atom": 15, "magnetic_order": "none"}, "notes_on_the_results": {"notes": ["The bands have a gap of 2.75 eV, against a gap of 2.76 eV without spin–orbit coupling.", "The sums count the calculated bands' states within 1.2 eV of the band edges, with BoltzTraP2's limit on the Fermi function's argument (fd._FD_XMAX) set to 60. For the second set, our script finds the mean squared velocity at each energy in bins of 0.005 meV, on up to eight randomly shifted k-meshes.", "BoltzTraP2 interpolated the bands from 477 k-points that symmetry leaves distinct, and misses further points near the edges by about 2 meV. The crystal's lattice planes lie up to 12.3 Å apart, so each k-point near a band edge was put on a line of 16 across the zone, at right angles to those planes. As a check, the sums were repeated with lines of half as many, and with a Fourier series that is smoother from one line to the next, each time with other random shifts. That changes the given tables of Seebeck coefficients and conductivities by 4% or less, with a coefficient's size taken as at least 86 μV/K and at most 500.", "The remaining notes are on the crystal's structure and ground state.", "The crystal lies 15 meV per atom above another structure of this formula, one built by analogy with a form of Sr₂GeS₄, in space group P2_1/m."]}, "run_times": {"this_property": ["r²SCAN single point (28 atoms, 18 k-points): 24 s on 4 vCPUs (AMD EPYC).", "r²SCAN single point (28 atoms, 48 k-points): 8 s on 16 vCPUs (AMD EPYC).", "r²SCAN single point with band energies, 2 runs (28 atoms, 18 k-points): 13 s (bands at 19 k-points) and 22 s (bands at 44 k-points) on 16 vCPUs (AMD EPYC).", "r²SCAN+SOC single point with band energies, 3 runs (28 atoms, 18 k-points): from 41 s (bands at 16 k-points) to 2.7 min (bands at 85 k-points) on 16 vCPUs, summing to 5.6 min.", "r²SCAN+SOC single point with band energies, 2 runs (28 atoms, 18 k-points, bands at 165 k-points): 3.4 to 4.5 min each on 16 vCPUs (Intel Xeon).", "BoltzTraP2, band interpolation and Boltzmann transport, 3 runs (28 atoms, 25 bands): from 13 s (252 irreducible k-points) to 17 s (477 irreducible k-points) on 4 vCPUs (Intel Xeon), summing to 45 s.", "Together these used 3.9 vCPU-hours."]}}